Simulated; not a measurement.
{"material": "amorphous InGaZnO₄", "defect": "Zn vacancy", "method": "These results are calculated by density functional theory, in the hybrid HSE06 unless a key names another functional. The film is modelled by 6 periodic cells, with no surface, which were chosen from 8 for a low energy and a wide gap. First the learned potential PET-MAD-S 1.6 quenched them from the melt at about 60 K/ps, with springs to keep hot anions from pairing. r²SCAN then aged each by keeping whichever of over 100 local disturbances lowered it, and r²SCAN+rVV10 relaxed it to zero stress. Plain r²SCAN then relaxed its atoms once more. Each site is a random Zn atom of a cell. The film only relaxes about the defect, and isn't melted or annealed with it. The search can move the defect by a bond or more, and to another place at each charge. Our plane-wave PAW DFT code relaxed each charge at fixed volume and spin, first in r²SCAN (500 eV) from distorted starts and from the neighbouring charges' structures, and then in HSE06 (450 eV) from the best of those, at the k-point (¼, ¼, ¼), with Γ too for the band edges. Spin–orbit coupling and zero-point motion are left out. Charged cells have Kumagai and Oba's correction, and vertical levels that of Gake et al., both in our own code, with the film's dielectric constants from perturbation theory in r²SCAN, at Γ in one to three of its cells.", "known_error": "In our tests, mostly on vacancies, H and main-group guests in oxides and nitrides, a site's thermodynamic level in HSE06 moved by 0.05 eV in VASP at the same structures (root mean square), by 0.2 in a cell four times as large, and by 0.2 with 60% more starts, which moved a mean of six sites by 0.1. Most hardly moved, and a few by 1 eV or more. Those starts moved HSE06's vertical levels by 0.4 eV, and formation energies in both HSE06 and r²SCAN by 0.2, apart from two sites in Si₃N₄. Where we compared them, HSE06's gaps of such cells lay from about 1.5 eV under measured ones (SiO₂ and AlN) to about 1 over (Nb₂O₅), so whether a level near an edge is in a real film's gap isn't settled.", "check_against_measurements": "In HSE06, eleven vertical levels in amorphous oxides were 0.9 eV from measured absorption, photoemission and detrapping energies (root mean square), which misses our bar of 0.6, though an absorption also has the attraction that these leave out. The error in a change was 1.2 eV, against 2.1 for predicting none. HSE06's thermodynamic levels in two silicate glasses failed against redox potentials in melts: under 80% of pairs were in order, and changes were worse than predicting none. A melt compensates each charge and these cells don't, and the errors follow the defect's charge, by about 1 eV for each unit.", "definitions": "A level is the Fermi level at which two relaxed charges are equal in energy, whatever barrier lies between them. A vertical level keeps the atoms of its first charge, and has no attraction between electron and hole. Each method's edges are its own highest filled and lowest empty levels of the same cell with nothing added. They can be tail states, and they and the film's own traps can lie on the miscoordinated atoms that a fast quench leaves. U is the level at which a charge gains an electron less that at which it loses one. It is given only at sites where every carrier is on or beside the defect, so its mean needn't be the difference of the mean levels. A carrier counts as spread if under about half of it lies in a sphere of 15 atoms' volume. So small a cell can't hold a shallow, hydrogen-like state. A state with no unpaired electron is spin-restricted. Each method has its own state of each charge, which is the lowest that it found, except that one with a spread carrier has to be 0.7 eV lower to count, and one with a carrier trapped elsewhere 0.5 eV. Charges that weren't tried can be lower, as the film itself can trap further carriers. A bond is any contact within 0.45 Å of the covalent radii's sum that no third atom bridges at over 80°. Formation energies have the Fermi level at the method's own valence edge, and exchange atoms with hcp Zn. They leave out what the glass itself gained, where undoing the defect shows a gain. That as first relaxed is of the vacancy where it was made, with no search. An atom's spin or share is that in its Voronoi cell.", "charges_tried": ["0", "−1", "−2"], "site": "3 of 6", "place_angstrom": [10.49, 3.36, 5.53], "bonds_of_the_Zn_that_was_there_in_r2scan": "O at 1.94, O at 1.95, O at 2.02, O at 2.09 Å", "the_host_cells_atoms_by_number_of_bonds_in_r2scan": {"Ga": {"4": 9, "5": 6}, "In": {"5": 5, "6": 10}, "O": {"3": 24, "4": 36}, "Zn": {"4": 10, "5": 5}}, "structure_before_relaxing_made_from_the_r2scan_host": {"lattice_angstrom": [[11.193, -0.262, -0.136], [-0.263, 10.803, -0.078], [-0.131, -0.079, 10.673]], "positions_angstrom": {"Ga1": [0.13, 7.38, 0.63], "Ga2": [2.57, 9.74, 6.59], "Ga3": [3.86, 1.04, 4.49], "Ga4": [5.54, 6.13, 0.78], "Ga5": [6.96, 1.76, 7.5], "Ga6": [9.32, 9.32, 11.38], "Ga7": [7.17, 3.53, 2.09], "Ga8": [4.3, 9.15, 3.38], "Ga9": [9.48, 0.46, 6.67], "Ga10": [1.56, 3.1, 3.45], "Ga11": [9.74, 8.74, 3.86], "Ga12": [3.21, 8.13, 0.65], "Ga13": [6.94, 7.1, 3.56], "Ga14": [5.36, 2.3, 10.32], "Ga15": [8.97, 8.47, 6.85], "In16": [2.09, 1.77, 6.79], "In17": [7.76, 2.2, 4.61], "In18": [4.68, 3.79, 7.03], "In19": [1.55, 6.71, 3.29], "In20": [4.29, 6.9, 5.77], "In21": [10.52, 3.91, 1.05], "In22": [4.56, 4.21, 3.6], "In23": [0.8, 10.43, 9.0], "In24": [10.08, 5.67, 8.34], "In25": [3.47, 1.12, 1.37], "In26": [7.38, 5.16, 6.05], "In27": [1.71, 4.87, 6.41], "In28": [4.36, 10.01, 8.98], "In29": [6.05, 9.75, 5.97], "In30": [10.47, 2.58, 8.89], "O31": [6.67, 5.79, 10.16], "O32": [5.87, 8.57, 9.52], "O33": [6.16, 5.68, 4.44], "O34": [0.9, 1.2, 2.87], "O35": [2.98, 0.22, 8.07], "O36": [9.38, 7.53, 10.98], "O37": [10.04, 7.03, 6.79], "O38": [8.85, 4.21, 4.88], "O39": [2.71, 8.86, 9.72], "O40": [5.22, -0.16, 4.45], "O41": [5.42, 5.82, 7.2], "O42": [2.51, 4.77, 2.8], "O43": [8.6, 4.72, 1.95], "O44": [3.66, 4.84, 5.39], "O45": [9.15, 9.92, 8.02], "O46": [8.77, 7.16, 3.83], "O47": [5.62, 4.69, 1.85], "O48": [3.22, 7.77, 4.12], "O49": [0.42, 6.83, 9.6], "O50": [-0.2, 3.56, 3.12], "O51": [3.35, 2.34, 3.22], "O52": [8.77, 1.85, 7.92], "O53": [-0.13, 6.12, 1.99], "O54": [9.45, 4.27, 9.84], "O55": [0.45, 5.91, 4.91], "O56": [8.03, 5.49, 7.95], "O57": [7.86, 10.2, 0.2], "O58": [9.86, 1.55, 5.19], "O59": [4.2, 8.91, 6.79], "O60": [9.37, 9.59, 5.44], "O61": [5.9, 2.95, 8.68], "O62": [3.92, 3.08, 0.32], "O63": [7.15, 2.77, 0.35], "O64": [11.04, 4.04, 7.35], "O65": [5.83, 8.32, 4.36], "O66": [7.58, 0.6, 5.98], "O67": [0.3, 1.29, 7.91], "O68": [6.65, 3.17, 6.26], "O69": [9.58, 9.92, 2.47], "O70": [3.78, 6.37, 0.36], "O71": [10.19, 1.86, 0.18], "O72": [6.25, 0.13, 8.1], "O73": [2.97, 10.47, 2.74], "O74": [1.63, 8.0, 1.54], "O75": [8.46, 1.89, 2.61], "O76": [1.28, 3.08, 5.32], "O77": [-0.26, 9.97, 10.75], "O78": [1.03, 9.05, 7.35], "O79": [1.89, 1.07, 10.51], "O80": [2.33, 6.77, 6.89], "O81": [4.07, 2.02, 6.03], "O82": [2.71, 3.54, 7.93], "O83": [0.37, 8.59, 4.12], "O84": [4.63, 8.82, 1.57], "O85": [7.16, 8.22, 7.02], "O86": [6.14, 2.79, 3.45], "O87": [6.78, 7.31, 1.72], "O88": [5.08, 0.62, 0.07], "O89": [1.14, 3.99, 0.0], "O90": [2.34, 0.1, 5.33], "Zn91": [9.83, 5.36, 3.58], "Zn92": [2.28, 2.82, 9.67], "Zn93": [7.39, 9.79, 8.87], "Zn94": [0.44, 1.03, 1.0], "Zn95": [2.74, 4.76, 0.84], "Zn96": [8.29, 6.26, 0.84], "Zn97": [6.44, 6.92, 8.48], "Zn98": [6.34, 9.05, 0.74], "Zn99": [7.48, 4.16, 9.4], "Zn100": [1.2, 10.24, 3.52], "Zn101": [8.39, 1.27, 0.77], "Zn102": [10.22, 1.29, 3.25], "Zn103": [0.48, 7.66, 5.94], "Zn104": [1.86, 7.53, 8.55]}}, "gap_in_hse06_ev": 2.7, "gap_in_r2scan_ev": 1.5, "levels": [{"charges": "0/−1", "above_valence_edge_in_hse06_ev": 1.98, "below_conduction_edge_in_hse06_ev": 0.73, "above_valence_edge_in_r2scan_ev": 0.85}, {"charges": "−1/−2", "above_valence_edge_in_hse06_ev": 1.27, "below_conduction_edge_in_hse06_ev": 1.43, "above_valence_edge_in_r2scan_ev": 0.58}, {"charges": "0/−2", "above_valence_edge_in_hse06_ev": 1.62, "below_conduction_edge_in_hse06_ev": 1.08, "above_valence_edge_in_r2scan_ev": 0.71}], "vertical_levels": [{"from_charge": "−1", "to_charge": "−2", "above_valence_edge_in_hse06_ev": 2.72, "below_conduction_edge_in_hse06_ev": -0.02, "notes_on_hse06": ["Here it lies within the conduction band."]}, {"from_charge": "−2", "to_charge": "−1", "above_valence_edge_in_hse06_ev": 0.26, "below_conduction_edge_in_hse06_ev": 2.44}], "u_by_charge_in_hse06_ev": {"−1": -0.7}, "neutral_formation_energy_as_first_relaxed_in_r2scan_ev": 5.56, "states_in_hse06": [{"charge": "0", "unpaired_electrons": 0, "carriers": "on or beside the defect", "lowest_of_the_charges_tried_at_fermi_levels": "below 1.62 eV", "formation_energy_in_r2scan_ev": 4.86, "new_bonds_between_anions": ["O58–O60 at 1.45 Å"], "other_minima": [{"uncorrected_energy_over_this_in_hse06_ev": 1.22, "unpaired_electrons": 2}, {"uncorrected_energy_over_this_in_hse06_ev": 2.55, "unpaired_electrons": 0}], "unpaired_electrons_tried_in_either_method": [0, 2], "starts": {"HSE06": 4, "r²SCAN": 16}, "largest_force_ev_per_angstrom": 0.02, "relaxed_positions_of_atoms_that_moved_over_0.15_angstrom": {"Ga4": [5.53, 6.27, 0.69], "Ga6": [9.28, 9.21, 11.25], "Ga7": [6.99, 3.77, 2.0], "Ga9": [9.65, 0.56, 7.07], "Ga10": [1.28, 2.59, 3.65], "Ga11": [9.78, 8.2, 3.72], "In17": [7.54, 2.17, 4.52], "In20": [4.16, 6.81, 5.82], "In22": [4.4, 4.29, 3.55], "In23": [0.93, 10.36, 9.08], "In27": [1.52, 4.69, 6.39], "In30": [10.55, 2.73, 9.0], "O33": [5.96, 5.78, 4.49], "O34": [0.66, 0.91, 2.96], "O36": [9.39, 7.45, 10.79], "O38": [8.65, 3.92, 4.88], "O42": [2.77, 5.19, 2.62], "O44": [3.52, 4.76, 5.41], "O46": [8.6, 6.91, 4.1], "O47": [5.54, 4.89, 1.84], "O48": [3.24, 7.9, 4.22], "O50": [-0.06, 3.6, 3.04], "O51": [3.13, 2.37, 3.23], "O52": [8.81, 1.92, 8.06], "O58": [10.29, -0.21, 5.38], "O60": [9.22, 9.39, 5.18], "O64": [11.1, 4.14, 7.57], "O65": [5.99, 8.52, 4.22], "O66": [7.83, 0.69, 6.0], "O69": [9.54, 9.42, 2.41], "O70": [3.79, 6.49, 0.13], "O75": [8.5, 1.37, 2.88], "O76": [1.08, 2.82, 5.44], "O83": [0.39, 8.45, 4.17], "O86": [6.02, 2.87, 3.31], "Zn91": [10.17, 4.61, 4.06], "Zn100": [1.3, 10.04, 3.52], "Zn101": [8.43, 1.33, 0.93], "Zn102": [9.99, 0.4, 3.41], "Zn103": [0.58, 7.56, 6.02]}}, {"charge": "−1", "unpaired_electrons": 1, "carriers": "on or beside the defect", "formation_energy_in_r2scan_ev": 5.71, "correction_included_in_hse06_ev": 0.32, "atoms_with_most_spin": [{"atom": "O58", "spin": 0.85, "from_where_the_vacancy_was_made_angstrom": 2.0, "bonds": "Ga at 1.95, Zn at 2.01, In at 2.37 Å"}], "other_minima": [{"uncorrected_energy_over_this_in_hse06_ev": 0.08, "unpaired_electrons": 1}], "unpaired_electrons_tried_in_either_method": [1], "starts": {"HSE06": 3, "r²SCAN": 10}, "largest_force_ev_per_angstrom": 0.026, "relaxed_positions_of_atoms_that_moved_over_0.15_angstrom": {"Ga9": [9.57, 0.41, 6.82], "In17": [7.78, 2.34, 4.68], "In20": [4.15, 6.8, 5.84], "In27": [1.44, 4.74, 6.34], "O33": [5.99, 5.93, 4.54], "O38": [8.62, 4.26, 4.86], "O52": [8.74, 1.74, 8.03], "O64": [11.08, 4.06, 7.55], "O65": [6.07, 8.66, 4.07], "O80": [2.21, 6.63, 6.87], "O85": [7.1, 8.14, 6.85], "Zn91": [9.95, 5.08, 3.76], "Zn102": [10.27, 1.45, 3.26]}}, {"charge": "−2", "unpaired_electrons": 0, "lowest_of_the_charges_tried_at_fermi_levels": "above 1.62 eV", "formation_energy_in_r2scan_ev": 6.29, "correction_included_in_hse06_ev": 0.9, "unpaired_electrons_tried_in_either_method": [0], "starts": {"HSE06": 2, "r²SCAN": 9}, "largest_force_ev_per_angstrom": 0.019, "relaxed_positions_of_atoms_that_moved_over_0.15_angstrom": {"Ga3": [3.84, 1.17, 4.62], "Ga9": [9.27, 0.42, 6.55], "Ga15": [8.87, 8.43, 6.74], "In17": [7.88, 2.41, 4.74], "In20": [4.13, 6.81, 5.81], "In26": [7.25, 5.29, 6.06], "In27": [1.41, 4.77, 6.33], "In30": [10.33, 2.55, 8.78], "O33": [5.95, 5.98, 4.53], "O38": [8.59, 4.39, 4.82], "O40": [5.0, -0.16, 4.51], "O41": [5.3, 5.83, 7.29], "O45": [9.01, 9.89, 7.88], "O52": [8.62, 1.73, 7.98], "O60": [9.26, 9.57, 5.35], "O64": [11.05, 4.08, 7.52], "O65": [6.05, 8.69, 4.0], "O66": [7.43, 0.66, 5.92], "O67": [0.4, 1.33, 8.08], "O68": [6.58, 3.26, 6.35], "O73": [2.88, 10.36, 2.61], "O76": [1.43, 2.99, 5.28], "O80": [2.19, 6.65, 6.85], "O81": [4.11, 1.99, 6.21], "O85": [7.07, 8.09, 6.78], "Zn91": [9.92, 5.16, 3.7], "Zn93": [7.39, 9.94, 8.89], "Zn102": [10.31, 1.59, 3.46]}}]}